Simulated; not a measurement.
{"formula": "MnTe2S6", "space_group": "C2/m", "property": "band gap and magnetic moments under pressure", "method": {"name": "r²SCAN+rVV10, from cells of slightly less and more volume with the shape and atoms relaxed, at 0 K", "program": "dft", "known_error": "In our tests of r²SCAN on nine mostly stiff crystals without moments, the gap's dE/d ln V was on average 1.0 eV from the measured one and its dE/dP 7 meV per GPa, though a soft crystal's error per GPa can be many times that, and those tests say nothing of a magnet's slopes."}, "notes": ["Its molecules, chains or layers are only weakly bound to one another, so the modulus, and any slope per GPa, is rough.", "The slopes leave out spin–orbit coupling, which can change them.", "The remaining notes are on the crystal's structure and ground state.", "r²SCAN+rVV10 can choose the wrong magnetic order, or give one to a crystal that really has none."], "caution": "Some of these results are doubtful; see the notes after them.", "values": {"gap_slope_with_pressure_meV_per_GPa": -52.2, "gap_slope_with_log_volume_eV": 1.24, "least_direct_gap_slope_with_log_volume_eV": 0.91, "log_moment_slope_with_log_volume": 0.22, "hydrostatic_bulk_modulus_GPa": 23.7}, "structure": {"cell": {"a": 11.765, "b": 3.617, "c": 10.646, "beta": 114.26}, "sites": [["Mn", "2a", 0, 0, 0], ["Te", "4i", 0.3439, 0, 0.6807], ["S", "4i", 0.0247, 0, 0.7966], ["S", "4i", 0.3275, 0, 0.3898], ["S", "4i", 0.3525, 0, 0.9205]], "relaxed_in": "r²SCAN+rVV10", "starting_structure": "a calculated one from the Alexandria database"}, "ground_state": {"method": "r²SCAN+rVV10", "program": "dft", "energy_above_hull_meV_per_atom": 81, "band_gap_eV": 0.14, "band_gap_with_spin_orbit_eV": 0.13, "magnetic_order": "antiferromagnetic"}, "notes_on_the_results": {"notes": ["With 1% less and more volume (steps of 0.01 in ln V), and the shape and atoms relaxed, in the same magnetic order, the pressure changes by +0.25 and −0.23 GPa, which is a bulk modulus of 23.7 GPa. Each 1% of volume changes a by 0.71%, b by 0.10% and c by 0.33%, and the angles too.", "The r²SCAN+rVV10 gap changes by −12 meV when squeezed and by +12 meV when stretched, so dE/d ln V is 1.24 eV and dE/dP is −52.2 meV per GPa.", "The least direct gap changes by −9 meV when squeezed and by +9 meV when stretched, so its dE/d ln V is 0.91 eV and its dE/dP is −38.4 meV per GPa.", "The integral of the spin density's size, which is 0.44 μB per atom, changes by −0.22% when squeezed and by +0.22% when stretched, so d ln m/d ln V is 0.22.", "A slope of under 1 eV in the volume is within the method's error, so even its sign is unsure.", "The remaining notes are on the crystal's structure and ground state.", "Calculated moments can open a gap as narrow as this crystal's in one that is really a metal, as r²SCAN's do in TaSe₂, though a real gap may also be wider."]}, "run_times": {"this_property": ["r²SCAN+rVV10 relaxation in a fixed cell, 7 runs (18 atoms, 108 k-points, spin-polarised): from 10 s (1 step) to 61 s (7 steps) on 16 vCPUs, summing to 3.2 min.", "r²SCAN+rVV10 single point with band energies, 3 runs (18 atoms, 108 k-points, bands at 108 k-points, spin-polarised): 21 to 43 s each on 16 vCPUs, summing to 97 s.", "Together these used 78 vCPU-minutes."]}}